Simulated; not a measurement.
{"formula": "Bi4As2S3", "space_group": "P-3m1", "property": "Seebeck coefficient against doping and temperature", "of": {"carriers": "holes"}, "method": {"name": "Boltzmann equation at a constant relaxation time, on r²SCAN's bands with spin–orbit coupling and without rVV10", "program": "The DFT code and BoltzTraP2 26.3.1", "known_error": "In our tests on six undoped semimetals at 300 K, it had the wrong sign in four, and missed the measured coefficients by 9 to 177 μV/K. In later tests with the DFT code on ScAs and WSi₂, whose bands overlap by over 1 eV, it had the right signs, and missed their small coefficients by up to 7 μV/K. In our tests on 18 doped crystals with gaps under 1 eV in r²SCAN, it missed 76 measured coefficients by 24 μV/K in the median, and nine in ten by under 100. Our checks add no k-points between the lines that a note describes, so a value can occasionally be off by several times what they show, above all where many bands cross near an edge, as in a supercell."}, "notes": ["Each mass is that of one parabolic band with as many holes and the same conductivity or Seebeck coefficient. Those are of the holes alone, and count the undoped crystal's own among them.", "The values without an axis are for grains of all orientations side by side.", "While one sign of carrier conducts, the coefficient depends on how the relaxation time changes with energy, and not on its length. The second set of values has scattering in proportion to the density of states, which in doped crystals missed measurements by more, nearly always falling short, and sometimes had the wrong sign.", "Doping only moves the Fermi level in the static crystal's bands, which is crude at 10²¹ per cm³. Phonon drag and polarons are left out, and whether the crystal can be so doped or so heated isn't calculated.", "The remaining notes are on the crystal's structure and ground state.", "Without spin–orbit coupling, the gap in r²SCAN+rVV10 of a compound of Pb, Bi or Po can be far wider than the real one, as it is in PbTe and Bi₂Te₃.", "With spin–orbit coupling a gap in r²SCAN+rVV10 is usually too narrow, so it needn't be nearer the real one than the gap without."], "caution": "Some of these results are doubtful; see the notes after them.", "values": {"net_doping_per_cm3": [1e+18, 1e+19, 1e+20, 1e+21], "seebeck_coefficient_microvolt_per_K": {"300 K": [68, 194, 155, 75], "600 K": [48, 76, 202, 127], "900 K": [29, 40, 131, 162]}, "seebeck_coefficient_with_scattering_by_density_of_states_microvolt_per_K": {"300 K": [-93, -92, 81, -27], "600 K": [-84, -84, -61, -3], "900 K": [-87, -88, -93, -28]}, "seebeck_coefficient_by_axis_microvolt_per_K": {"a": {"300 K": [63, 187, 144, 58], "600 K": [22, 48, 175, 112], "900 K": [0, 9, 94, 150]}, "c": {"300 K": [212, 361, 342, 116], "600 K": [430, 426, 363, 167], "900 K": [360, 363, 350, 195]}}, "conductivity_over_relaxation_time_1e18_per_ohm_m_s": {"300 K": [1.0, 1.3, 7.2, 39], "600 K": [3.4, 3.4, 5.8, 32], "900 K": [6.4, 6.4, 7.1, 27]}, "conductivity_over_relaxation_time_by_axis_1e18_per_ohm_m_s": {"a": {"300 K": [1.5, 1.9, 10, 41], "600 K": [4.8, 4.8, 7.4, 35], "900 K": [8.8, 8.7, 9.1, 29]}, "c": {"300 K": [0.11, 0.15, 1.2, 33], "600 K": [0.65, 0.77, 2.5, 26], "900 K": [1.6, 1.7, 3.1, 22]}}, "undoped_seebeck_coefficient_microvolt_per_K": {"300 K": 49, "600 K": 45, "900 K": 28}, "undoped_seebeck_coefficient_with_scattering_by_density_of_states_microvolt_per_K": {"300 K": -90, "600 K": -84, "900 K": -86}, "undoped_seebeck_coefficient_by_axis_microvolt_per_K": {"a": {"300 K": 44, "600 K": 19, "900 K": -1}, "c": {"300 K": 190, "600 K": 430, "900 K": 360}}, "undoped_conductivity_over_relaxation_time_1e18_per_ohm_m_s": {"300 K": 1.0, "600 K": 3.4, "900 K": 6.4}, "undoped_conductivity_over_relaxation_time_by_axis_1e18_per_ohm_m_s": {"a": {"300 K": 1.5, "600 K": 4.8, "900 K": 8.8}, "c": {"300 K": 0.11, "600 K": 0.64, "900 K": 1.5}}, "undoped_carriers_of_each_sign_per_cm3": {"300 K": 5e+18, "600 K": 2.6e+19, "900 K": 6.4e+19}, "fermi_level_below_the_valence_band_top_eV": {"300 K": [-0.07, -0.05, 0.02, 0.14], "600 K": [-0.12, -0.11, -0.04, 0.11], "900 K": [-0.17, -0.17, -0.11, 0.06]}, "conductivity_mass_in_electron_masses": {"300 K": [0.35, 0.35, 0.39, 0.73], "600 K": [0.58, 0.58, 0.61, 0.88], "900 K": [0.85, 0.85, 0.87, 1.1]}, "seebeck_mass_in_electron_masses": {"300 K": [1.5, 1.5, 1.4, 2.6], "600 K": [1.9, 1.9, 1.9, 2.4], "900 K": [2.2, 2.2, 2.3, 2.5]}, "highest_power_factor_over_relaxation_time_1e10_W_per_m_K2_s": {"300 K": 22, "600 K": 52, "900 K": 71}, "doping_at_that_power_factor_per_cm3": {"300 K": 1e+21, "600 K": 9e+20, "900 K": 1e+21}, "seebeck_coefficient_at_that_power_factor_microvolt_per_K": {"300 K": 75, "600 K": 130, "900 K": 162}, "with_a_coefficient_of_at_least_100_microvolt_per_K": {"highest_power_factor_over_relaxation_time_1e10_W_per_m_K2_s": {"300 K": 17}, "doping_at_that_power_factor_per_cm3": {"300 K": 1e+20}, "seebeck_coefficient_at_that_power_factor_microvolt_per_K": {"300 K": 158}}, "gap_of_these_bands_eV": 0.05}, "structure": {"cell": {"a": 4.109, "c": 16.239}, "sites": [["Bi", "2c", 0, 0, 0.3339], ["Bi", "2d", "1/3", "2/3", 0.1126], ["As", "2d", "1/3", "2/3", 0.7887], ["S", "1a", 0, 0, 0], ["S", "2d", "1/3", "2/3", 0.4179]], "relaxed_in": "r²SCAN+rVV10", "starting_structure": "a calculated one from the Alexandria database"}, "ground_state": {"method": "r²SCAN+rVV10", "program": "dft", "energy_above_hull_meV_per_atom": 60, "magnetic_order": "none"}, "notes_on_the_results": {"notes": ["The undoped crystal's own electrons and holes change the coefficient by 10 μV/K or more up to 10¹⁹ per cm³ at 300 K, up to 10²⁰ at 600 K and up to 10²⁰ at 900 K, and the second set's often at heavier doping and lower temperature too. Those values hang on the gap, and on giving electrons and holes the same relaxation time. r²SCAN usually makes a gap too narrow. HSE06 gives these bands a gap of 0.10 eV.", "The bands have a gap of 0.05 eV, against a gap of 0.81 eV without spin–orbit coupling. A narrow gap or an overlap can change much with the method, and these results with it.", "The sums count the calculated bands' states within 1.2 eV of the band edges, with BoltzTraP2's limit on the Fermi function's argument (fd._FD_XMAX) set to 60. For the second set, our script finds the mean squared velocity at each energy in bins of 0.005 meV, on up to eight randomly shifted k-meshes.", "BoltzTraP2 interpolated the bands from 2,555 k-points that symmetry leaves distinct, and misses further points near the edges by about 1 meV. The crystal's lattice planes lie up to 16.2 Å apart, so each k-point near a band edge was put on a line of 16 across the zone, at right angles to those planes. As a check, the sums were repeated with lines of half as many, and with a Fourier series that is smoother from one line to the next, and on a coarser mesh of the interpolated bands, each time with other random shifts. That changes the given tables of Seebeck coefficients and conductivities by 1% or less, with a coefficient's size taken as at least 86 μV/K and at most 500.", "The undoped values hang on the gap, and the coefficient above all on the assumption that electrons and holes have the same relaxation time. At 300, 600 and 900 K the two sets disagree even in its sign, so the bands alone don't settle it.", "The highest power factor is sought among the dopings of 10¹⁷ to 10²¹ per cm³ that give the coefficient the carriers' own sign, and leave the Fermi level within 0.5 eV of the gap. At 300 and 900 K it is still rising at one of those limits. At 300 K its coefficient is under 100 μV/K in size, so the carriers' own conduction of heat would leave a poor thermoelectric.", "The remaining notes are on the crystal's structure and ground state.", "The crystal's relaxation moved far from the starting structure."]}, "run_times": {"this_property": ["r²SCAN single point, 2 runs (9 atoms): 7 s (72 k-points) and 9 s (225 k-points) on 4 vCPUs (AMD EPYC).", "r²SCAN single point with band energies (9 atoms, 144 k-points, bands at 96 k-points): 9 s on 16 vCPUs (AMD EPYC).", "r²SCAN single point with band energies, 2 runs (9 atoms, 144 k-points): 14 s (bands at 36 k-points) and 16 s (bands at 51 k-points) on 4 vCPUs (AMD EPYC).", "r²SCAN+SOC single point with band energies, 13 runs (9 atoms, 98 k-points): from 17 s (bands at 27 k-points) to 3.7 min (bands at 244 k-points) on 16 vCPUs, summing to 15 min.", "BoltzTraP2, band interpolation and Boltzmann transport, 4 runs (9 atoms, 8 bands): from 53 s (1,287 irreducible k-points) to 2.0 min (2,555 irreducible k-points) on 4 vCPUs (AMD EPYC), summing to 6.1 min.", "Together these used 4.4 vCPU-hours."]}}